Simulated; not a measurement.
{"formula": "Ti6CoIn2", "space_group": "P-62m", "property": "plasma frequency and Fermi velocity", "method": {"name": "r²SCAN", "program": "The DFT code and BoltzTraP2 26.3.1", "known_error": "In our tests on 28 metals, its plasma frequencies missed the measured ones by 13% in the median and were mostly too high, most of all in the magnets Fe and FeSn, at 1.7 and 2.6 times the measured."}, "notes": ["BoltzTraP2 interpolated the bands from 308 irreducible k-points. The sums over the Fermi surface are at 300 K, without spin–orbit coupling, averaged over magnetic domains. The plasma frequency is Drude's, unscreened. All electrons are taken to have one mean free path λ, which isn't calculated. Correlations that make electrons heavier are left out.", "These are the figures of the magnetic order that is given, and can change much with that order.", "The remaining notes are on the crystal's structure and ground state.", "r²SCAN puts the magnetic metals Cr, Fe and Co too low in energy beside many of their compounds, so one that has been made can seem unstable, most of all where that element is among its competing phases.", "r²SCAN can give a metal moments that are too large, or that the real one lacks, and can choose the wrong order."], "caution": "The crystal's structure or ground state is in some doubt; see the notes after the results.", "structure": {"cell": {"a": 7.627, "c": 3.15}, "sites": [["Ti", "3f", 0.3749, 0, 0], ["Ti", "3g", 0.7602, 0, 0.5], ["Co", "1a", 0, 0, 0], ["In", "2d", "1/3", "2/3", 0.5]], "relaxed_in": "r²SCAN", "starting_structure": "a calculated one from the Alexandria database"}, "values": {"plasma_frequency_eV": 1.41, "rms_fermi_velocity_1e5_m_per_s": 1.09, "resistivity_times_mean_free_path_1e-16_ohm_m2": 29.7, "lowest_plasma_frequency_eV": 1.28, "highest_plasma_frequency_eV": 1.65, "resistivity_times_mean_free_path_along_best_axis_1e-16_ohm_m2": 22.8, "resistivity_times_mean_free_path_along_worst_axis_1e-16_ohm_m2": 35.0}, "ground_state": {"method": "r²SCAN", "program": "dft", "energy_above_hull_meV_per_atom": 57, "magnetic_order": "antiferromagnetic"}, "notes_on_the_results": {"notes": ["The plasma frequency is 1.28 eV in the ab plane and 1.65 along c, with a root mean square of 1.41. On their own k-mesh, these sums have 1.13 states per eV and atom at the Fermi level.", "The resistivity times λ is 35.0 × 10⁻¹⁶ Ω m² in the ab plane and 22.8 along c, with a harmonic mean of 29.7.", "The remaining notes are on the crystal's structure and ground state.", "In its magnetic order, a distortion strains the crystal by up to 0.2%, which is averaged out in the structure that is given."]}, "run_times": {"this_property": ["r²SCAN single point with band energies, 5 runs (18 atoms, 300 k-points, spin-polarised): from 86 s (bands at 48 k-points) to 4.1 min (bands at 320 k-points) on 16 vCPUs (AMD EPYC), summing to 14 min.", "BoltzTraP2, band interpolation and Boltzmann transport, 3 runs (18 atoms, 24 bands): from 5 s (48 irreducible k-points) to 6 s (308 irreducible k-points) on 4 vCPUs (AMD EPYC), summing to 16 s.", "Together these used 3.7 vCPU-hours."]}}